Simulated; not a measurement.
{"property": "core-level binding energies and their shifts (XPS)", "surface": "bare Co(0001)", "species": "What this step leaves on the surface.", "step": "Ligand's decomposition on a metal, on bare Co(0001): first OMe is adsorbed alone; and in this step it breaks at its C–H bond", "equation": "OMe* → H₂C=O* + H*", "notation": "A star marks what is bound to the surface.", "molecules": ["MeOH, methanol"], "structure_from": "r²SCAN+rVV10 in our DFT code relaxed it, after a search with a learned potential. In that functional the step's energy is +0.45 eV, where a negative one is downhill. That doesn't show that the step occurs, and the product may have lower forms.", "series": ["Core levels after a step on several surfaces: first OMe is adsorbed alone; and in this step it breaks at its C–H bond, changing the surface", "Core levels after a step on bare Co(0001): first L is adsorbed alone; and in this step it breaks at its C–H bond, changing the ligand L"], "slab": "The slab was cut from the bulk crystal, with 4 atomic layers. The lowest 2 are held at the bulk's places. Here its cell has 64 Co, C, O and 3 H in all, on 0.84 nm², which makes 1.19 of the added species per nm².", "definition": "A binding energy is the energy that takes one electron out of that atom's core shell, with the other electrons relaxed and the nuclei held, as in the main line of an X-ray photoelectron spectrum (XPS). It counts from the Fermi level. For a shift from a gas, the clean face's work function is added. A shift is this line less the other, so that a positive one is a higher binding energy. Its initial-state part is the change in the depth of the shell's Kohn–Sham level without a hole, and its final-state part is the rest, which is negative where the hole is better screened. Satellites, multiplets and vibrations are left out.", "method": "Plane-wave PAW DFT in VASP 6.6.1, in r²SCAN, RPBE and PBEsol, all on that one structure, with a cutoff of 450 eV, real-space projectors, Gaussian smearing of 0.15 eV, a shifted 3×3 mesh, and the Coulomb kernel cut off across the vacuum. The PAW files are Co, C, O and H. Each energy is the difference of two self-consistent total energies, with and without the hole (ΔSCF). The hole is spherical and has no spin, and the rest of the core is frozen. The runs are spin-polarised, with a free moment. The electron goes to the Fermi level. Our own classical correction, for a charge and its mirror image with the calculated dipole, takes out the repulsion of the hole's periodic images. Charges are Bader's, from critic2, and count the hole's own. They're only a rough guide to a shift, since a hole makes its atom's basin swell, and the border between two atoms of one element moves easily. So a species' gain of Bader electrons overstates what the hole draws from the slab, most of all where its atom is bonded to the surface. A bond here is a distance within about 0.4 Å of the sum of two covalent radii.", "scale": "The calculation gives only differences, so each functional is made to match one measured line of each element, which no shift depends on: O 1s at 539.9 eV in H2O gas (as given by Ozaki et al., 2016); C 1s at 290.84 eV in CH4 gas (as given by Wang and Chong, 2025); Co 2p3/2 at 778.06 eV from the Fermi level in CoTe₂ (as given by Shelke et al., 2025).", "known_errors": "Our lab check was on faces of metals, clean and with atoms or small molecules. r²SCAN missed 19 measured shifts of the substrate's own top atoms by 0.07 eV on average, or 20% of their mean size (RPBE by 0.06 eV and PBEsol by 0.06 eV), and by 0.1 at most, and had the right sign in 15 of the 15 of 0.2 eV or more. It missed 34 binding energies by 0.20 eV on average, or 0.05% (RPBE by 0.26 eV and PBEsol by 0.27 eV), and by 0.7 at most. In a change of those from one species or surface to another it missed by 0.29 eV, or 23% of the changes' mean size. That met our own marks. The scale of Co is set in a metallic crystal, and carries over to other materials less well. On such scales r²SCAN's binding energies of gases were off from measurements by -0.1 to +0.1 eV for Sn, -1.2 to -0.3 eV for Ti, -1.1 to -0.3 eV for Cr, +0.3 to +0.4 eV for Fe and +0.2 to +0.9 eV for Co (at most 0.3%), and no other element was tested. A distance between such a line and another element's has that error too, and shifts between like compounds should be surer. On the molecules by which we chose the PAW files, r²SCAN's shifts differed on average from those of all-electron PySCF, whose whole core relaxes, by 0.03 eV for O (2%; 8 molecules; 0.05 eV in the final-state part alone), 0.05 eV for C (1%; 10 molecules; 0.03 eV in the final-state part alone) and 0.04 eV for Co (5%; 2 molecules; 0.17 eV in the final-state part alone). In tests on Al, Cu or Ru, a line moved by 0.02 eV on average and 0.07 at most with the holes twice as far apart, at the same coverage (6 holes, in PBEsol); by 0.01 eV on average and 0.02 at most with a finer k-mesh (6 holes, in PBEsol); by 0.04 eV on average and 0.14 at most with a cutoff of 600 eV and exact projectors (6 holes, in r²SCAN). At the top of a tall species the holes' distance moved one by 0.11 eV. No thicker slab of a metal was tested. No shift of a surface species from a free molecule was checked against measurements, and such a one also has the error of the face's vacuum level. The lines are for this coverage, and include the field of the species in the other cells. In three PBEsol tests outside metals, a quarter of the coverage moved a line by 0.14 to 0.37 eV, or 14 to 27% of the species' change to the vacuum level. A line also depends on its structure: bonds 0.02 Å shorter moved one molecule's Hf 4f by 0.22 eV.", "substrate": {"about": "Its own lines are of a hole in a supercell of 36 atoms of the bulk crystal, at the slab's calculated lattice. The scales' crystals have lattices of their own, so even a pure metal's line can differ a little from the one that sets its scale.", "binding_energy_eV": {"Co 2p3/2": {"r²SCAN": 778.42, "RPBE": 778.29, "PBEsol": 778.35}}, "clean_face's_work_function_eV": {"r²SCAN": 5.01, "RPBE": 4.78, "PBEsol": 5.1}, "work_function_with_the_species_in_r²SCAN_eV": 4.55}, "lines": [{"line": "O 1s", "atom": "O1", "which_is": "O in CH2O, bonded to C, and to 3 Co of the surface", "atoms_like_it_with_itself": 1, "bond_lengths_ang": {"C": [1.36], "surface Co": [1.99, 2.05, 2.08]}, "height_over_the_clean_face's_outermost_heavy_atom_ang": 1.5, "binding_energy_eV": {"r²SCAN": 531.24, "RPBE": 531.35, "PBEsol": 531.54}, "shifts": [{"from": "free MeOH's O bonded to H and C", "eV": {"r²SCAN": -2.85, "RPBE": -2.95, "PBEsol": -2.53}, "initial-state_part_in_r²SCAN_eV": 2.24, "final-state_part_in_r²SCAN_eV": -5.09}], "in_r²SCAN": {"bader_charge_without_and_with_the_hole_e": [-1.12, -0.75], "species'_gain_of_bader_electrons_with_the_hole": 0.77, "correction_for_the_hole's_images_already_included_eV": 0.0}}, {"line": "C 1s", "atom": "C2", "which_is": "C in CH2O, bonded to 2 H and O, and to Co of the surface", "atoms_like_it_with_itself": 1, "bond_lengths_ang": {"H": [1.09, 1.09], "O": [1.36], "surface Co": [1.98]}, "height_over_the_clean_face's_outermost_heavy_atom_ang": 2.1, "binding_energy_eV": {"r²SCAN": 284.45, "RPBE": 284.59, "PBEsol": 284.69}, "shifts": [{"from": "free MeOH's C bonded to 3 H and O", "eV": {"r²SCAN": -3.04, "RPBE": -3.06, "PBEsol": -2.69}, "initial-state_part_in_r²SCAN_eV": 1.64, "final-state_part_in_r²SCAN_eV": -4.68}], "in_r²SCAN": {"bader_charge_without_and_with_the_hole_e": [0.37, -0.55], "species'_gain_of_bader_electrons_with_the_hole": 0.89, "correction_for_the_hole's_images_already_included_eV": -0.01}}, {"line": "Co 2p3/2", "atom": "Co3", "which_is": "surface Co bonded to H and 9 Co, and to O of the species", "atoms_like_it_with_itself": 1, "bond_lengths_ang": {"H": [1.79], "Co": "2.44 to 2.57", "species O": [2.05]}, "height_over_the_clean_face's_outermost_heavy_atom_ang": 0.1, "doubt": "The atom has a moment, so its measured line is split by the hole's spin, and this is only about the mean of those parts.", "binding_energy_eV": {"r²SCAN": 778.4, "RPBE": 778.14, "PBEsol": 778.18}, "shifts": [{"from": "the substrate's own line", "eV": {"r²SCAN": -0.01, "RPBE": -0.15, "PBEsol": -0.17}, "initial-state_part_in_r²SCAN_eV": -0.09, "final-state_part_in_r²SCAN_eV": 0.08}], "in_r²SCAN": {"bader_charge_without_and_with_the_hole_e": [0.27, 0.11], "moment_without_and_with_the_hole_muB": [1.91, 0.54], "correction_for_the_hole's_images_already_included_eV": 0.0}}, {"line": "Co 2p3/2", "atom": "Co4", "which_is": "surface Co bonded to H and 9 Co", "atoms_like_it_with_itself": 2, "bond_lengths_ang": {"H": [1.76], "Co": "2.39 to 2.52"}, "height_over_the_clean_face's_outermost_heavy_atom_ang": 0.0, "doubt": "The atom has a moment, so its measured line is split by the hole's spin, and this is only about the mean of those parts.", "binding_energy_eV": {"r²SCAN": 778.33, "RPBE": 778.12, "PBEsol": 778.15}, "shifts": [{"from": "the substrate's own line", "eV": {"r²SCAN": -0.09, "RPBE": -0.17, "PBEsol": -0.2}, "initial-state_part_in_r²SCAN_eV": -0.08, "final-state_part_in_r²SCAN_eV": -0.01}], "in_r²SCAN": {"bader_charge_without_and_with_the_hole_e": [0.08, -0.05], "moment_without_and_with_the_hole_muB": [1.84, 0.48], "correction_for_the_hole's_images_already_included_eV": 0.0}}, {"line": "Co 2p3/2", "atom": "Co5", "which_is": "surface Co bonded to 9 Co, and to C and O of the species", "atoms_like_it_with_itself": 1, "bond_lengths_ang": {"Co": "2.40 to 2.57", "species C": [1.98], "species O": [2.08]}, "height_over_the_clean_face's_outermost_heavy_atom_ang": 0.1, "doubt": "The atom has a moment, so its measured line is split by the hole's spin, and this is only about the mean of those parts.", "binding_energy_eV": {"r²SCAN": 778.42, "RPBE": 778.28, "PBEsol": 778.32}, "shifts": [{"from": "the substrate's own line", "eV": {"r²SCAN": 0.0, "RPBE": -0.01, "PBEsol": -0.03}, "initial-state_part_in_r²SCAN_eV": -0.14, "final-state_part_in_r²SCAN_eV": 0.14}], "in_r²SCAN": {"bader_charge_without_and_with_the_hole_e": [0.12, 0.0], "moment_without_and_with_the_hole_muB": [1.52, 0.3], "correction_for_the_hole's_images_already_included_eV": 0.0}}, {"line": "Co 2p3/2", "atom": "Co6", "which_is": "surface Co bonded to 9 Co, and to O of the species", "atoms_like_it_with_itself": 1, "bond_lengths_ang": {"Co": "2.42 to 2.56", "species O": [1.99]}, "height_over_the_clean_face's_outermost_heavy_atom_ang": 0.1, "doubt": "The atom has a moment, so its measured line is split by the hole's spin, and this is only about the mean of those parts.", "binding_energy_eV": {"r²SCAN": 778.4, "RPBE": 778.19, "PBEsol": 778.23}, "shifts": [{"from": "the substrate's own line", "eV": {"r²SCAN": -0.01, "RPBE": -0.11, "PBEsol": -0.12}, "initial-state_part_in_r²SCAN_eV": -0.07, "final-state_part_in_r²SCAN_eV": 0.06}], "in_r²SCAN": {"bader_charge_without_and_with_the_hole_e": [0.18, 0.05], "moment_without_and_with_the_hole_muB": [1.91, 0.58], "correction_for_the_hole's_images_already_included_eV": 0.0}}], "agreement_of_the_functionals": {"shifts_whose_sign_they_agree_on": 2, "shifts_whose_sign_they_disagree_on": 0, "other_shifts_within_0.1_eV_of_zero_in_one_or_more": 4, "their_mean_span": "0.20 eV, or 20% of the shifts' mean size"}, "clean_face's_top_atoms'_binding_energies_in_r²SCAN_eV": ["Co bonded to 9 Co, 0.0 Å deep: 778.28", "Co bonded to 12 Co, 1.9 Å deep: 778.47"], "structure": {"about": "In Å, with z along the outward normal. The atoms with lines are numbered, and the rest of the species and the slab's nearest atoms follow.", "cell_ang": [[9.853, 0.0, 0.0], [-4.927, 8.533, 0.0], [0.0, 0.0, 19.0]], "atoms": ["O1 0.00 0.00 0.00", "C2 1.06 -0.64 0.57", "Co3 0.11 1.52 -1.37", "Co4 2.60 1.49 -1.49", "Co5 1.38 -0.71 -1.38", "Co6 -1.17 -0.70 -1.44", "H 1.75 0.01 1.10", "H 0.82 -1.58 1.06", "H 1.44 2.28 -0.44", "Co 3.80 2.18 -3.44", "Co 2.55 0.05 -3.41", "Co 2.58 -2.80 -1.52", "Co -1.12 -2.08 -3.44", "Co 1.33 2.17 -3.42", "Co 3.80 -0.66 -1.53", "Co 5.03 1.46 -1.52", "Co -2.36 -2.80 -1.54", "Co -2.35 0.04 -3.43", "Co 0.10 0.05 -3.37", "Co -3.60 -0.67 -1.53", "Co -1.13 3.61 -1.52", "Co 1.34 3.62 -1.49", "Co 3.81 3.61 -1.52", "Co 1.34 -2.07 -3.42", "Co -1.12 2.17 -3.42", "Co 0.10 -2.84 -1.54", "Co -2.39 1.49 -1.53", "Co -2.36 -4.22 -3.45", "Co -3.59 -2.09 -3.45", "Co 5.03 0.05 -3.45", "Co 3.80 -2.09 -3.44", "Co 0.11 4.31 -3.44"]}, "run_times": ["the ground state of a slab in VASP, in PBEsol and then RPBE and then r²SCAN (69 atoms): 4,567 s on 16 vCPUs (AMD EPYC).", "a core hole of a slab in VASP, in PBEsol and then RPBE and then r²SCAN, 6 runs (69 atoms): 4,119 to 5,663 s each on 16 vCPUs (AMD EPYC, Intel Xeon)."]}